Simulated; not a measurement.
{"formula": "Ag2Sc2HfS6", "space_group": "P-31m", "property": "spin–orbit splittings at the band edges", "method": {"name": "r²SCAN with spin–orbit coupling", "program": "dft", "known_error": "In our tests on 11 semiconductors with no atom heavier than tellurium, r²SCAN's split-off energies were typically 5% under the measured ones (in Carrier and Wei, arXiv:cond-mat/0403409), while its gaps are usually too narrow, and its spin splittings have had only one test against measurement (Sakano et al., arXiv:1205.3005)."}, "notes": ["The bands, and so the gap, were made self-consistent with spin–orbit coupling, with no atom moved.", "The crystal has an inversion, which with time reversal keeps every level twofold, so no band's spins are split.", "The remaining notes are on the crystal's structure and ground state.", "r²SCAN puts Cu's and Ag's filled d levels too high, so such a compound's gap is typically 0.6 to 1.1 eV too narrow, and can close."], "structure": {"cell": {"a": 6.383, "c": 6.392}, "sites": [["Ag", "2c", "1/3", "2/3", 0], ["Sc", "2d", "1/3", "2/3", 0.5], ["Hf", "1b", 0, 0, 0.5], ["S", "6k", 0.3283, 0, 0.2735]], "relaxed_in": "r²SCAN", "starting_structure": "a calculated one from the Alexandria database"}, "values": {"r²SCAN_gap_without_the_coupling_eV": 1.26, "r²SCAN_gap_with_the_coupling_eV": 1.23, "valence_top_at": "A", "conduction_bottom_at": "L", "valence_spin_splitting_meV": 0, "valence_spin_splitting_coefficient_α_eV_Å": 0, "conduction_spin_splitting_meV": 0, "conduction_spin_splitting_coefficient_α_eV_Å": 0}, "ground_state": {"method": "r²SCAN", "program": "dft", "energy_above_hull_meV_per_atom": 20, "magnetic_order": "none"}, "notes_on_the_results": {"notes": ["Without the coupling, neither edge is a threefold level that lies clear of the other bands, so no split-off energy is given.", "The remaining notes are on the crystal's structure and ground state.", "The crystal's relaxation began in space group C2/m with 11 atoms in the primitive cell, and ended within 0.03 Å of the higher symmetry of space group P-31m."]}, "run_times": {"this_property": ["r²SCAN+SOC single point with band energies (11 atoms, 36 k-points, with a search for the band edges): 7.5 min on 16 vCPUs (AMD EPYC)."]}}